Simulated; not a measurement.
{"step": "CH2C(CH)CH2* → CH2C(C)CH2* + H*", "face": "Ru(0001)", "about": "Part of a network of reactions for the thermal atomic layer deposition of Ru on itself. The slab was cut from the crystal at rev-vdW-DF2's lattice (a = 2.711, c = 4.276 Å), and is 6.4 Å thick, with its lowest 50% of atoms held. In rev-vdW-DF2's tests of this slab with Cl, CO and an adatom, a finer k-mesh than the energies' moved an energy of adsorption by up to 0.01 eV (0.5%), a wider cell (where the site was the same) by 0.01 eV (0.6%), and more held layers by 0.07 eV (3.3%), where the percentages are of those energies' mean size.", "method": "Plane-wave PAW DFT in our DFT code. rev-vdW-DF2 made the structures and vibrations, from starts that learned potentials proposed, and r²SCAN+rVV10, optB88-vdW and RPBE are single points on those structures. optB88-vdW is close kin to rev-vdW-DF2, so their agreement shows little, and RPBE has no dispersion, so it binds large fragments too weakly. A star marks what is adsorbed. Each fragment is alone in its cell on a clean face, where a film that grows is crowded and rough. Energies are electronic, with no zero-point energy unless they say so. The slab is Ru64, with its lowest 32 atoms held, in a cell of 1.02 nm² by 22.5 Å, with a dipole correction. Its k-mesh is 2×2 shifted for structures and 3×3 shifted for energies, which are extrapolated from a Gaussian smearing of 0.2 eV. Each energy had a search for lower electronic states. rev-vdW-DF2's also tested for a magnet, and the other methods have spin only where it found one. Wavenumbers are with the slab held still, so by the reduced mass the stretch of a bond to one of its atoms is too low, by up to about half where that atom is much the lighter. Reactants and products are each at their lowest found, and apart, from runs that aren't among those timed here. Atoms count as bonded within 1.22 times the sum of their covalent radii plus 0.1 Å, and hollows of different stacking aren't told apart.", "search": "The learned potential PET-MAD began 18 scans and 40 guesses with the bonds half made, and refined the lowest, which it also tried at 24 other places. Another learned potential climbed from 32 copies of the lowest tops. DFT tried 2 of the lowest paths, and a lower one may exist. Moves between sites and conformers are taken to be faster than the step. One calculator jumped between all these structures, which is the likely cause of any warning on its trajectory's energy.", "known_errors": ["Against 15 barriers of small molecules on Ru, Rh, Ir and NiAl, derived from measurements (three are those of functionals that match molecular beams, one of them RPBE), the mean absolute error was 0.41 eV (46% of the mean size) in rev-vdW-DF2, 0.50 (55%) in r²SCAN+rVV10, 0.35 (39%) in optB88-vdW and 0.16 (18%) in RPBE. On average rev-vdW-DF2 put the 7 from the gas 0.56 eV (77%) too low, the 5 splittings on the surface 0.29 eV (31%) too low and the 3 recombinations 0.28 eV (22%) too high. In rev-vdW-DF2, 29 differences between them of over 0.2 eV (0.87 on average) were 58% off, and 86% had the right sign. So rev-vdW-DF2 missed our pass mark (0.2 eV and 25%, with differences under 50% off and 85% right in sign). RPBE met it. Trends between faces are barely tested. No measured case had a halogen, a precursor or a large ligand, or was on Mo or a silicide.", "A random 162 steps were searched again on PET-MAD alone, about three times as hard and from another seed. In rev-vdW-DF2 its top was over 0.1 eV lower (about 14% of a typical barrier) in 24, and that much higher in 11. Only 10 of the lower ones were converged saddles that lead to the products, and those were at most 0.5 eV lower.", "As a test of the program alone, VASP made r²SCAN+rVV10 single points on the same structures for 1099 steps of smaller fragments without spin. Its barriers differed from our DFT code's by a mean 0.004 eV (0.6% of their mean size), and by at most 0.03."], "outcome": "The top is a saddle that was converged on DFT's forces, with a negative curvature along its mode. DFT relaxations from its two sides gave the structures before and after it. Those could stop at 0.05 eV/Å, so either may be a shelf and no true minimum.", "top_above_the_reactants_eV": {"rev-vdW-DF2": 0.27, "r²SCAN+rVV10": 0.26, "optB88-vdW": 0.3, "RPBE": 0.3, "range": "0.04 eV, 14% of their mean size (0.04 eV without RPBE)"}, "reaction_energy_eV": {"rev-vdW-DF2": -0.33, "r²SCAN+rVV10": -0.38, "optB88-vdW": -0.29, "RPBE": -0.29, "range": "0.09 eV, 28% of their mean size (0.09 eV without RPBE)", "signs": "agree"}, "rates": {"about": "By transition-state theory, at kT/h over the highest in free energy of the top and the two sides, with no tunnelling, diffusion or count of equivalent paths. Where two fragments meet, a constant is per site, and is to be multiplied by both coverages. The adsorbate's atoms vibrate harmonically on a rigid slab, with imaginary modes and those under 50 cm⁻¹ raised to that, which understates the entropy of what is loosely bound.", "°C": [200, 300, 400], "forward": {"rev-vdW-DF2_zero_point_change_to_the_top_eV": -0.11, "rev-vdW-DF2_prefactor_over_the_top_at_300_°C_per_s": "8.0e+12", "log10_rate_constant_per_s": {"rev-vdW-DF2": [11.1, 11.5, 11.8], "r²SCAN+rVV10": [11.2, 11.6, 11.8], "optB88-vdW": [10.7, 11.2, 11.5], "RPBE": [10.8, 11.2, 11.5], "range": [0.5, 0.4, 0.3], "range_without_RPBE": [0.5, 0.4, 0.3]}}, "backward": {"rev-vdW-DF2_zero_point_change_to_the_top_eV": -0.02, "rev-vdW-DF2_prefactor_over_the_top_at_300_°C_per_s": "1.2e+13", "log10_rate_constant_per_s": {"rev-vdW-DF2": [6.9, 8.0, 8.8], "r²SCAN+rVV10": [6.4, 7.6, 8.5], "optB88-vdW": [6.9, 8.0, 8.8], "RPBE": [6.9, 8.0, 8.8], "range": [0.5, 0.4, 0.3], "range_without_RPBE": [0.5, 0.4, 0.3]}}}, "in_rev-vdW-DF2": {"apart": {"CH2C(CH)CH2*": "C to 3 Ru; C to 1 Ru (×3)", "CH2C(C)CH2*": "C to 3 Ru; C to 1 Ru (×3)", "H*": "H to 3 Ru"}, "along_the_path": {"before": {"eV_against_the_top_on_the_structures_mesh": -0.3, "parting_C1–H2_Å": 1.15, "bonded": "C to 3 Ru; C to 1 Ru (×3)"}, "top": {"eV_against_the_top_on_the_structures_mesh": 0.0, "parting_C1–H2_Å": 1.59, "bonded": "C to 3 Ru; H to 1 Ru; C to 1 Ru (×3)"}, "after": {"eV_against_the_top_on_the_structures_mesh": -0.59, "parting_C1–H2_Å": 3.19, "bonded": "C to 3 Ru; H to 3 Ru; C to 1 Ru (×3)"}}, "at_the_top": {"bonds_to_the_slab_Å": {"C1–Ru(s)": [1.99, 2.03, 2.14], "H2–Ru(s)": [1.68], "C3–Ru(s)": [2.18], "C4–Ru(s)": [2.27], "C7–Ru(s)": [2.21]}, "own_bonds_Å": {"C1–C3": 1.46, "C3–C4": 1.43, "C4–H5": 1.09, "C4–H6": 1.09, "C3–C7": 1.48, "C7–H8": 1.1, "C7–H9": 1.1}, "bader_charge_e": -0.7, "bader_charges_e": {"C1": -0.46, "H2": -0.04, "C3": -0.04, "C4": -0.14, "H5": 0.04, "H6": 0.05, "C7": -0.16, "H8": 0.02, "H9": 0.03}, "work_function_eV": {"clean": 5.3, "with_it": 4.79}, "d_band_centre_of_the_bonded_atoms_when_clean_eV": -1.46, "largest_move_of_a_slab_atom_Å": 0.14, "wavenumbers_cm-1": "806i 109 191 250 327 373 407 411 506 598 621 641 729 862 882 935 978 1026 1247 1288 1393 1424 1784 2963 3011 3033 3096", "structure_Å": "C1 0.00 0.00 1.28; H2 -1.39 -0.58 1.79; C3 0.45 1.13 2.08; C4 -0.51 2.16 2.29; H5 -0.19 3.11 2.72; H6 -1.54 1.87 2.51; C7 1.91 1.36 2.19; H8 2.16 2.27 2.75; H9 2.47 0.49 2.56; Ru(s) 1.32 -0.78 0.02; Ru(s) -0.14 1.77 0.09; Ru(s) -1.50 -0.70 0.12; Ru(s) 2.57 1.66 0.10"}}, "run_times": ["a search for a fragment's poses with the learned potential PET-MAD (73 atoms): 179 s on 16 vCPUs (AMD EPYC).", "a search for a step's saddles with the learned potential PET-MAD (73 atoms): 516 s on 16 vCPUs (AMD EPYC).", "rev-vdW-DF2 search for a saddle and its ends in our DFT code, with the learned potential PET-MAD choosing the steps (73 atoms): 390 s on 16 vCPUs (AMD EPYC).", "rev-vdW-DF2 relaxation of a slab in our DFT code (64 atoms): 29 s on 16 vCPUs (AMD EPYC).", "rev-vdW-DF2 single point on a slab in our DFT code, with a search for lower electronic states, 3 runs (64 to 73 atoms): 16 to 310 s each on 16 vCPUs (AMD EPYC).", "r²SCAN+rVV10 single point on a slab in our DFT code, with a search for lower electronic states, 2 runs (64 to 73 atoms): 128 to 130 s each on 16 vCPUs (AMD EPYC).", "optB88-vdW single point on a slab in our DFT code, with a search for lower electronic states, 2 runs (64 to 73 atoms): 32 to 40 s each on 16 vCPUs (AMD EPYC).", "RPBE single point on a slab in our DFT code, with a search for lower electronic states, 2 runs (64 to 73 atoms): 24 to 32 s each on 16 vCPUs (AMD EPYC).", "searches for saddles and their ends with a learned potential, and not DFT (73 atoms): 18 s on one shared H100.", "rev-vdW-DF2 force constants of an adsorbate by finite differences in our DFT code, 2 runs (73 atoms): 347 to 398 s each on 16 vCPUs (AMD EPYC)."]}